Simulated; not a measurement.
{"fragment": "Zn(C2H5)2", "formula": "ZnC4H10", "face": "Rh(111)", "about": "Part of a network of reactions for the thermal atomic layer deposition of Rh on itself. The slab was cut from the crystal at rev-vdW-DF2's lattice (a = 3.811 Å), and is 6.6 Å thick, with its lowest 50% of atoms held. In rev-vdW-DF2's tests of this slab with Cl, CO and an adatom, a finer k-mesh than the energies' moved an energy of adsorption by up to 0.01 eV (0.6%), a wider cell (where the site was the same) by 0.04 eV (2.1%), and more held layers by 0.06 eV (3.0%), where the percentages are of those energies' mean size. The clean slab has no moment in rev-vdW-DF2, but r²SCAN+rVV10 has a magnetic state that is 3 meV an atom lower, which isn't used.", "method": "Plane-wave PAW DFT. rev-vdW-DF2 made the structures and vibrations, from starts that learned potentials proposed, and r²SCAN+rVV10, optB88-vdW and RPBE are single points on those structures. optB88-vdW is close kin to rev-vdW-DF2, so their agreement shows little, and RPBE has no dispersion, so it binds large fragments too weakly. A star marks what is adsorbed. Each fragment is alone in its cell on a clean face, where a film that grows is crowded and rough. Energies are electronic, with no zero-point energy unless they say so. The slab is Rh64, with its lowest 32 atoms held, in a cell of 1.01 nm² by 30 Å, with a dipole correction. Its k-mesh is 2×2 shifted for structures and 3×3 shifted for energies, which are extrapolated from a Gaussian smearing of 0.2 eV. Each energy had a search for lower electronic states. rev-vdW-DF2's also tested for a magnet, and the other methods have spin only where it found one. Free molecules and solids were relaxed in rev-vdW-DF2 too, in cells and meshes of their own, and each method has one cutoff for them and the slab. Atoms count as bonded within 1.22 times the sum of their covalent radii plus 0.1 Å, and hollows of different stacking aren't told apart. Wavenumbers are with the slab held still, so by the reduced mass the stretch of a bond to one of its atoms is too low, by up to about half where that atom is much the lighter.", "search": "The learned potential PET-MAD relaxed 112 starts, which were made by bringing the free molecule down onto the face, so a form that lies behind a barrier isn't among them. It then tried 96 changes to the lowest. Another learned potential relaxed 144 more starts. DFT relaxed 4 of the proposed structures.", "known_errors": ["Against 9 binding energies of H, O and small molecules on Ru, Rh and Ir, derived from measurements, the mean absolute error was 0.33 eV (29% of the mean size) in rev-vdW-DF2, 0.49 (43%) in r²SCAN+rVV10, 0.33 (29%) in optB88-vdW and 0.29 (25%) in RPBE. In rev-vdW-DF2, all of them were too strong. RPBE's error is mostly that of NH₃ and two alkanes, which it binds too weakly or not at all. In rev-vdW-DF2, 7 differences between them of over 0.2 eV (0.61 on average) were 25% off, and 100% had the right sign. So rev-vdW-DF2 missed our pass mark (0.2 eV and 25%, with differences under 50% off and 85% right in sign). Trends between faces are barely tested. No measured case had a halogen, a precursor or a large ligand, or was on Mo or a compound.", "In all 26 whole reactions that were checked against tabulated enthalpies (of metal halides, carbonyls and RuO₄), all four methods put the way from the gaseous precursor to the film too far uphill, by a mean 1.6 to 1.9 eV a molecule (47% to 57% of the mean size). Their spread doesn't show this error, and how it's shared among the steps is unknown.", "A random 75 early fragments were searched again, about three times as hard and from another seed. In rev-vdW-DF2 that found a state over 0.1 eV lower (3% of a mean formation energy) in 6 of them, by at most 0.8 eV. The larger ones among them had had about 50 to 65 starts on PET-MAD, where later ones have 112."], "first_starts_that_became_something_else_on_PET-MAD": {"Zn(C2H5)* + C2H5*": 108}, "outcome": "No minimum was found in which it stays whole. In rev-vdW-DF2 the lowest of its starts relaxed to Zn(C2H5)* + C2H5*.", "run_times": ["a search for a fragment's poses with the learned potential PET-MAD (79 atoms): 1,550 s on 16 vCPUs (AMD EPYC).", "relaxations with a learned potential, and not DFT (79 atoms): 27 s on one shared H100.", "rev-vdW-DF2 relaxation of a slab, 5 runs (64 to 79 atoms): 27 to 2,370 s each on 16 vCPUs (AMD EPYC, Intel Xeon).", "rev-vdW-DF2 single point on a slab, with a search for lower electronic states, 2 runs (64 atoms): 18 to 394 s each on 16 vCPUs (AMD EPYC).", "r²SCAN+rVV10 single point on a slab, with a search for lower electronic states (64 atoms): 127 s on 16 vCPUs (AMD EPYC).", "optB88-vdW single point on a slab, with a search for lower electronic states (64 atoms): 36 s on 16 vCPUs (AMD EPYC).", "RPBE single point on a slab, with a search for lower electronic states (64 atoms): 39 s on 16 vCPUs (AMD EPYC)."]}